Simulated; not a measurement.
{"material": "amorphous SiO₂/largely crystalline HfO₂ with an oxide layer of 75% Sn and 25% C", "family": "dipole layers between amorphous silica and largely crystalline hafnia", "design": {"dopant": "C", "codopant": "Sn", "share": 75}, "added_cations_1e14_per_cm2": {"C": 1.81, "Sn": 5.44}, "method": "Learned potentials made this structure. NEP89 quenched the two films, and PET-MAD relaxed them, and then, with every mass set to 25 u, melted the middle of the stack at 5000 K, held it at 3200 K for 4.5 ps, cooled it to 1400 K in 9 ps and then to 100 K, and relaxed it. r²SCAN at 500 eV (PAW, Γ point, dipole correction) then relaxed it for up to 12 steps, towards 0.12 eV/Å. Atoms tagged 0 stayed where the potentials put them, and those tagged 2 moved as one body. The undoped stacks' and crystalline oxides' values were calculated beforehand in the DFT code, with the same PAW files. A threshold shift is the vacuum step of a blank, which is the same stack with a layer of HfO₂, less this stack's. In trials with C alone, no chain of bonds joined the silica to the hafnia in 12 of 16 cells. The shift of such a cell is that of two separate faces with the oxide between them, and not of a bonded gate stack. About half of the carbon was free CO₂.", "check_against_measurements": "This method missed its check: for six elements, differences between mean shifts were 0.32 V off, where 0.25 was allowed and predicting no change gives 0.44. That supports a large change's direction, and not its size. The other quantities are unchecked. No measured shift was compared for C. No measured shift was compared for Sn.", "limits": "There is no silicon channel, gate metal or fixed charge, and the layer was put at the interface by hand. The potentials have no explicit long-range electrostatics. PET-MAD's energies favour large dipoles more than r²SCAN's do, so it probably exaggerates differences between layers. The slab's free faces can set its gap. The melt's height is fixed by an assumed volume for each oxide, which the added thickness mostly repeats.", "note": "This is one small glass. Its step scatters from glass to glass by 0.6 to 1.2 V, depending on the layer, so only the mean of many is a prediction. A state's shares are as the DFT code divides it among the atoms, and another division would give other shares.", "zero_of_the_shifts": "The blank only adds HfO₂ to HfO₂, which should shift nothing, yet its vacuum step lies 0.26 ± 0.05 V from that of the stack with no layer, for an unknown cause. So the zero of these shifts is unsure by about that much, and those from the blank were mostly more negative than the measured ones. This layer's mean shift is negative from the blank and positive from the stack with no layer, so the calculation doesn't show which way it moves a threshold.", "threshold_shift_of_all_cells_V": {"mean": -0.036, "standard_error": 0.083, "cells": 109, "mean_from_the_stack_with_no_layer": 0.243}, "r2SCAN": {"vacuum_step_hafnia_less_silica_eV": -0.486, "slab_gap_eV": 1.879, "highest_filled_state_shares": {"O": 0.95, "Si": 0.0, "Hf": 0.05, "Sn": 0.0, "C": 0.0}, "lowest_empty_state_shares": {"O": 0.56, "Si": 0.02, "Hf": 0.05, "Sn": 0.36, "C": 0.01}, "threshold_shift_V": -0.512, "largest_force_left_eV_per_angstrom": 0.111, "dopants": {"C": {"effective_coordination_number": 2.99, "oxygen_bond_angstrom": 1.28, "share_of_its_oxygens_on_Si": 0.0, "share_of_its_oxygens_on_Hf": 0.67}, "Sn": {"effective_coordination_number": 4.62, "oxygen_bond_angstrom": 2.015, "share_of_its_oxygens_on_Si": 0.19, "share_of_its_oxygens_on_Hf": 0.73}}, "Si_O_Si_bridges": 45, "oxygens_on_one_Si": 6, "O_O_bonds": 0}, "structure_from_the_learned_potentials": {"cell_angstrom": [10.5, 10.5, 30.0], "elements": "O O Si Si Si Si O Si O O O Si O O O O O O O O Si Si Si Si O O O O O O O Si O O O O O O Si O Si O O O Si Si Si Si O O Si Si Si O O O Si O O O O O O Si Si Si O O O O O O Hf O O O Hf O Hf O O Hf Hf O Hf O O O O Hf O Hf Hf O O O O O O O O O O O O O O O O Hf O O Hf Hf O Hf O O O O Hf Hf Hf O Hf Hf Hf Hf O O O O O O Hf O O O O Hf Hf O O Hf O O O Sn Sn O O O O Sn Sn C Sn O O Sn O O C O O O O O", "tags": "010000111110011101010010010000100010011011011011111011111011000100110000112111222221222122211122112221212111111212222112121212211211222112112121111111111111111111111111", "positions_angstrom": [[1.488, 1.186, 7.151], [3.594, 1.558, 9.911], [5.208, 3.607, 6.495], [2.001, 6.512, 8.716], [0.108, 1.765, 7.845], [2.524, 10.424, 6.925], [9.172, 3.108, 11.221], [6.791, 0.084, 12.623], [3.78, 3.129, 12.023], [1.806, 8.581, 15.742], [7.512, 9.81, 13.87], [10.142, 4.735, 8.145], [2.964, 9.984, 8.444], [9.719, 8.982, 10.837], [4.518, 9.62, 10.483], [0.065, 9.321, 13.433], [0.076, 7.246, 5.351], [8.862, 7.436, 12.754], [6.92, 10.474, 6.363], [5.272, 9.999, 12.851], [5.449, 0.636, 6.697], [6.545, 5.991, 6.637], [4.465, 4.594, 12.019], [3.738, 6.014, 6.36], [5.057, 3.62, 8.111], [6.809, 3.72, 9.901], [7.717, 6.801, 5.881], [5.443, 2.107, 6.018], [2.614, 6.814, 5.527], [1.752, 9.341, 5.993], [2.454, 7.012, 10.169], [5.653, 4.68, 9.175], [9.348, 0.839, 7.336], [1.266, 7.563, 7.72], [7.502, 7.686, 10.466], [9.539, 5.99, 7.325], [3.376, 6.123, 7.945], [3.204, 8.37, 12.36], [8.203, 4.199, 10.526], [9.103, 8.836, 6.466], [3.931, 9.746, 11.997], [10.482, 1.574, 9.479], [10.342, 3.314, 7.365], [10.24, 1.306, 12.435], [6.639, 3.006, 13.721], [9.23, 7.217, 6.281], [2.93, 1.971, 11.326], [7.596, 6.889, 11.888], [4.802, 5.112, 10.484], [9.108, 4.692, 9.328], [10.442, 2.116, 11.019], [4.172, 0.146, 9.322], [2.486, 7.021, 11.795], [6.712, 1.697, 12.736], [7.899, 5.342, 11.602], [0.907, 7.177, 12.166], [10.18, 8.264, 12.287], [7.96, 9.428, 8.56], [1.467, 2.659, 11.192], [7.422, 10.242, 11.151], [6.523, 4.466, 6.069], [3.907, 4.44, 5.932], [3.986, 0.092, 6.178], [8.179, 9.138, 10.188], [1.427, 7.761, 6.103], [8.323, 10.082, 7.134], [2.948, 0.551, 12.164], [3.322, 5.734, 12.42], [5.176, 6.732, 6.17], [1.083, 5.178, 8.756], [6.45, 5.825, 8.287], [5.37, 0.556, 8.317], [7.499, 1.548, 20.44], [6.02, 5.477, 20.983], [7.533, 4.228, 22.826], [9.392, 9.343, 16.616], [5.471, 2.15, 16.986], [9.546, 5.45, 20.752], [7.534, 8.009, 24.205], [0.539, 6.763, 22.624], [4.034, 4.234, 22.836], [5.784, 5.345, 23.11], [4.032, 8.012, 24.211], [7.738, 10.36, 19.111], [5.784, 0.101, 23.118], [0.534, 4.233, 22.836], [9.284, 1.463, 24.598], [9.175, 0.533, 21.125], [2.283, 1.468, 24.605], [4.034, 2.764, 24.229], [5.784, 1.465, 24.596], [2.064, 9.547, 19.341], [0.55, 6.951, 20.447], [3.959, 10.322, 19.319], [2.284, 9.16, 24.642], [2.284, 3.913, 24.649], [0.477, 4.152, 14.407], [8.144, 7.284, 18.25], [9.28, 3.909, 24.647], [0.537, 9.487, 22.826], [4.026, 1.515, 22.642], [2.735, 3.264, 20.708], [2.282, 6.718, 24.589], [9.134, 2.795, 20.077], [7.532, 1.511, 22.64], [0.82, 2.719, 18.736], [0.293, 1.283, 15.366], [1.254, 5.842, 15.567], [1.806, 3.773, 16.177], [7.609, 6.7, 20.385], [6.121, 7.919, 19.894], [4.022, 6.763, 22.625], [9.209, 9.046, 18.578], [0.536, 8.01, 24.21], [5.786, 9.156, 24.637], [2.284, 0.106, 23.123], [7.534, 9.483, 22.819], [2.184, 0.627, 20.864], [0.628, 8.156, 18.513], [4.032, 9.488, 22.826], [3.712, 9.751, 16.483], [0.534, 2.764, 24.23], [4.066, 1.551, 20.519], [9.285, 6.713, 24.577], [0.281, 1.528, 20.488], [9.284, 5.344, 23.109], [2.283, 5.35, 23.114], [2.204, 2.088, 17.312], [5.809, 0.298, 20.912], [5.787, 3.91, 24.648], [3.886, 2.404, 18.447], [5.681, 2.789, 20.842], [5.782, 6.716, 24.576], [0.536, 1.515, 22.643], [7.534, 2.762, 24.226], [3.716, 4.896, 19.516], [1.992, 8.247, 20.762], [9.282, 9.154, 24.635], [5.752, 4.23, 13.011], [5.723, 4.206, 19.441], [9.285, 0.1, 23.119], [6.65, 2.252, 18.636], [7.532, 6.757, 22.622], [7.521, 5.65, 17.116], [5.839, 4.38, 17.333], [0.86, 5.728, 18.636], [7.587, 5.016, 19.141], [1.671, 7.07, 17.2], [6.427, 8.198, 14.44], [0.196, 10.46, 19.28], [6.266, 7.172, 12.752], [6.088, 2.572, 15.168], [9.174, 4.561, 17.073], [5.846, 9.648, 19.141], [9.85, 4.298, 18.935], [1.172, 4.562, 15.413], [0.252, 9.759, 15.323], [7.162, 6.821, 15.587], [5.542, 10.438, 17.272], [9.912, 2.436, 14.024], [3.224, 8.215, 17.898], [4.702, 8.675, 15.206], [2.865, 4.494, 20.361], [1.95, 0.142, 17.406], [3.728, 1.34, 16.071], [2.083, 5.353, 20.941], [9.312, 8.034, 20.454], [8.223, 3.404, 13.994]]}, "structure_after_r2SCAN": {"cell_angstrom": [10.5, 10.5, 30.0], "elements": "O O Si Si Si Si O Si O O O Si O O O O O O O O Si Si Si Si O O O O O O O Si O O O O O O Si O Si O O O Si Si Si Si O O Si Si Si O O O Si O O O O O O Si Si Si O O O O O O Hf O O O Hf O Hf O O Hf Hf O Hf O O O O Hf O Hf Hf O O O O O O O O O O O O O O O O Hf O O Hf Hf O Hf O O O O Hf Hf Hf O Hf Hf Hf Hf O O O O O O Hf O O O O Hf Hf O O Hf O O O Sn Sn O O O O Sn Sn C Sn O O Sn O O C O O O O O", "tags": "010000111110011101010010010000100010011011011011111011111011000100110000112111222221222122211122112221212111111212222112121212211211222112112121111111111111111111111111", "positions_angstrom": [[1.488, 1.186, 7.151], [3.579, 1.555, 9.907], [5.208, 3.607, 6.495], [2.001, 6.512, 8.716], [0.108, 1.765, 7.845], [2.524, 10.424, 6.925], [9.182, 3.181, 11.282], [6.698, 0.094, 12.527], [3.698, 3.147, 11.981], [1.493, 8.312, 15.456], [7.386, 9.862, 13.815], [10.142, 4.735, 8.145], [2.964, 9.984, 8.444], [9.695, 9.013, 10.808], [4.481, 9.614, 10.483], [-0.026, 9.401, 13.393], [0.076, 7.246, 5.351], [8.779, 7.503, 12.731], [6.92, 10.474, 6.363], [5.178, 10.025, 12.834], [5.449, 0.636, 6.697], [6.545, 5.991, 6.637], [4.352, 4.624, 11.955], [3.738, 6.014, 6.36], [5.057, 3.62, 8.111], [6.802, 3.74, 9.924], [7.717, 6.801, 5.881], [5.443, 2.107, 6.018], [2.614, 6.814, 5.527], [1.752, 9.341, 5.993], [2.406, 7.047, 10.16], [5.653, 4.68, 9.175], [9.348, 0.839, 7.336], [1.266, 7.563, 7.72], [7.542, 7.639, 10.379], [9.539, 5.99, 7.325], [3.376, 6.123, 7.945], [3.11, 8.39, 12.339], [8.196, 4.238, 10.544], [9.103, 8.836, 6.466], [3.845, 9.75, 11.973], [10.424, 1.596, 9.462], [10.342, 3.314, 7.365], [10.068, 1.209, 12.318], [6.404, 2.947, 13.555], [9.23, 7.217, 6.281], [2.872, 1.964, 11.303], [7.547, 6.924, 11.843], [4.732, 5.114, 10.43], [9.107, 4.673, 9.328], [10.381, 2.108, 10.996], [4.172, 0.146, 9.322], [2.388, 7.048, 11.784], [6.617, 1.714, 12.488], [7.868, 5.369, 11.618], [0.816, 7.206, 12.145], [10.112, 8.318, 12.277], [7.96, 9.428, 8.56], [1.401, 2.623, 11.195], [7.337, 10.181, 11.091], [6.523, 4.466, 6.069], [3.907, 4.44, 5.932], [3.986, 0.092, 6.178], [8.167, 9.116, 10.158], [1.427, 7.761, 6.103], [8.323, 10.082, 7.134], [2.87, 0.551, 12.136], [3.216, 5.748, 12.375], [5.176, 6.732, 6.17], [1.083, 5.178, 8.756], [6.45, 5.825, 8.287], [5.37, 0.556, 8.317], [7.001, 1.371, 20.05], [5.499, 5.298, 20.568], [7.014, 4.027, 22.415], [8.951, 9.247, 16.297], [4.996, 1.942, 16.642], [9.053, 5.247, 20.317], [7.015, 7.808, 23.794], [0.019, 6.561, 22.213], [3.514, 4.032, 22.425], [5.265, 5.143, 22.698], [3.513, 7.811, 23.8], [7.237, 10.162, 18.759], [5.265, -0.101, 22.707], [0.015, 4.032, 22.424], [8.764, 1.262, 24.187], [8.671, 0.35, 20.715], [1.764, 1.267, 24.194], [3.514, 2.563, 23.818], [5.265, 1.264, 24.185], [1.578, 9.332, 18.987], [0.053, 6.762, 20.07], [3.452, 10.176, 18.779], [1.765, 8.959, 24.231], [1.764, 3.711, 24.238], [0.255, 4.029, 14.006], [7.665, 7.107, 17.897], [8.761, 3.707, 24.236], [0.017, 9.286, 22.415], [3.507, 1.314, 22.231], [2.227, 3.094, 20.296], [1.763, 6.516, 24.178], [8.646, 2.596, 19.657], [7.013, 1.309, 22.229], [0.354, 2.523, 18.336], [0.005, 1.301, 15.268], [0.916, 5.713, 15.221], [1.516, 3.671, 15.831], [7.094, 6.514, 19.993], [5.596, 7.721, 19.504], [3.502, 6.562, 22.214], [8.718, 8.862, 18.241], [0.016, 7.809, 23.799], [5.267, 8.955, 24.226], [1.765, -0.095, 22.712], [7.015, 9.282, 22.408], [1.7, 0.435, 20.443], [0.156, 7.955, 18.13], [3.513, 9.286, 22.415], [3.319, 9.531, 16.214], [0.014, 2.562, 23.819], [3.552, 1.395, 20.09], [8.766, 6.512, 24.166], [-0.218, 1.325, 20.096], [8.764, 5.143, 22.698], [1.764, 5.149, 22.703], [1.665, 1.902, 16.859], [5.266, 0.114, 20.49], [5.268, 3.709, 24.237], [3.382, 2.242, 18.038], [5.158, 2.616, 20.429], [5.263, 6.515, 24.165], [0.016, 1.314, 22.232], [7.014, 2.56, 23.815], [3.19, 4.734, 19.096], [1.49, 8.065, 20.406], [8.763, 8.952, 24.224], [5.64, 4.275, 12.93], [5.203, 4.041, 19.032], [8.766, -0.101, 22.708], [6.173, 2.086, 18.258], [7.013, 6.555, 22.211], [7.071, 5.451, 16.747], [5.359, 4.213, 16.927], [0.397, 5.527, 18.247], [7.07, 4.842, 18.744], [1.292, 6.847, 16.895], [6.21, 8.261, 14.292], [-0.278, 10.264, 18.894], [6.161, 7.265, 12.577], [5.675, 2.348, 14.842], [8.733, 4.368, 16.704], [5.356, 9.458, 18.779], [9.394, 4.1, 18.551], [0.888, 4.449, 15.044], [0.045, 9.714, 15.329], [6.841, 6.736, 15.293], [5.171, 10.258, 16.906], [9.612, 2.36, 13.853], [2.8, 7.992, 17.643], [4.397, 8.508, 14.969], [2.348, 4.322, 19.943], [1.373, -0.108, 16.929], [3.253, 1.08, 15.738], [1.566, 5.173, 20.531], [8.822, 7.842, 20.096], [7.942, 3.336, 14.0]]}, "run_times": ["melt and quench of 2 cells with the learned potential PET-MAD, 64 runs (168 atoms): 2,251 to 5,944 s each on 4 vCPUs (AMD EPYC, Intel Xeon).", "r²SCAN relaxation, 119 runs (168 atoms): 182 to 920 s each on 16 vCPUs (AMD EPYC, Intel Xeon).", "HSE06 single point, 4 runs (168 atoms): 528 to 928 s each on 16 vCPUs (AMD EPYC, Intel Xeon)."]}